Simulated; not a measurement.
{"material": "Hf on AlN(000-1)", "family": "contacts to nitride semiconductors", "design": {"semiconductor": "AlN", "face": "(000-1)", "contact": "Hf"}, "name": "Hf on AlN(000-1)", "semiconductor": "AlN", "semiconductor_face": "(000-1)", "contact": "Hf", "contact_structure": "hcp", "contact_space_group": "P6_3/mmc", "spin": "none, so any magnetic order is left out", "terminating_element": null, "segregated_element": null, "method": "Periodic cells of alternating semiconductor and contact, each with two interfaces and its own orientation of the contact, which takes the strain. The learned potential PET-MAD chose each cell's endings and arrangement. Our DFT code then relaxed all but the semiconductor's middle in r²SCAN (PAW, 480 eV). A barrier joins r²SCAN's Fermi level to the bulk's HSE06 band edges through the electrostatic potential in that middle, with spin–orbit coupling in the valence edge. It is the named face's, and the interface energy is the mean of that face's and the opposite one's. The interface energy is against the bulk semiconductor and the strained contact, whose strain energy is the learned potential's, at the chemical potentials given, which are in the middle of any range that is left free, and against the pure element for any added atoms. That with no reservoir has each cell at the potentials that favour it least, of those that the two crystals allow. A relaxation has settled once its forces are under 0.12 eV/Å and the next step promises under 0.03 eV, or once they are under 0.35 eV/Å and two steps have gained under 0.03 eV.", "check_against_measurements": {"summary": "This method failed its comparison with measurements on such contacts. Against published electron barriers of 13 contacts on GaN and AlN, it was 1.16 eV off (root mean square), though studies of n-type and p-type layers differ by more than that among themselves. Within one study, the difference between two contacts was 1.00 eV off, which is worse than the 0.42 eV of predicting none. AlGaN₂, BN, most compounds and interface energies are unchecked. That comparison came before the search was made to favour stoichiometric faces, and a rerun of most of its cases was still worse than predicting none. The calculated gaps of GaN and AlN are 3.15 and 5.61 eV, against a measured 3.43 (Liu et al., MRS Proceedings) and 6.02 (Physical Review B 82, 075208, 2010). So these values are this method's, and aren't known to be a real contact's.", "properties": {}}, "notes": ["on this polar face the barrier is rough, as the potential's slope in the semiconductor's middle is followed in a straight line to the face", "every interface is clean and at 0 K; the search lets the outer 3 to 4 Å of each crystal mix, which for a reactive metal can take up most or all of the contact, as that may be only 11 Å thick", "the search is short and can miss the lowest arrangement, and the barriers have no image lowering or band bending", "the k-mesh is shifted to leave out the zone's centre, so states at a band's very edge aren't sampled; a negative barrier means that the Fermi level lies in the band, and its size is rough", "VASP supplied the band edges' small steps from the k-mesh to the true extrema, and the spin–orbit shift", "in choosing the cells, any more or less N than a stoichiometric face has was priced at whichever end of the semiconductor's range of chemical potentials favours it least", "the search could add or remove outer atoms, so the element that meets the contact needn't be the one that usually ends this face"], "caution": "Some of these results are doubtful; see the notes after them.", "electron_barrier_eV": 0.02, "hole_barrier_eV": 5.59, "hse06_band_gap_eV": 5.61, "interface_energy_J_per_m2": 0.42, "interface_energy_with_no_reservoir_J_per_m2": 0.69, "values_are": "means over the cells", "cells_without_a_result": 0, "barrier_standard_error_eV": 0.19, "barrier_standard_error_is": "from the 0.27 eV by which such a contact's cells usually scatter", "chemical_potentials_against_the_elements_eV": {"Al": -1.63, "N": -1.63, "Hf": 0.0}, "cells": [{"contact_face": "(0001)", "contact_strains_percent": [-2.9, -2.9], "area_angstrom2": 25.1, "formula": "Al27Hf21N28", "electron_barrier_eV": 0.1, "hole_barrier_eV": 5.51, "interface_energy_J_per_m2": 0.07, "rough_electron_barrier_at_the_opposite_face_eV": 3.29, "k_mesh": [6, 6, 1], "largest_force_eV_per_angstrom": 0.039, "relaxation_settled": true, "thickest_mixed_layer_angstrom": 1.3, "contact_atoms": 21, "contact_atoms_over_3.6_angstrom_from_the_semiconductors": 12, "structure_from_the_learned_potential": {"lattice_angstrom": [[4.659, 2.69, 0.0], [-4.659, 2.69, 0.0], [-1.549, 0.892, 40.234]], "species": ["Hf", "Hf", "Hf", "Hf", "Hf", "Hf", "Al", "Al", "Al", "N", "N", "N", "Al", "Al", "Al", "N", "N", "N", "Al", "Al", "Al", "N", "N", "N", "Al", "Al", "Al", "N", "N", "N", "Al", "Al", "Al", "N", "N", "N", "Al", "Al", "Al", "N", "N", "N", "Al", "Al", "Al", "N", "N", "N", "Al", "Al", "Al", "N", "N", "N", "Al", "Al", "Al", "N", "N", "N", "Hf", "Hf", "Hf", "N", "Hf", "Hf", "Hf", "Hf", "Hf", "Hf", "Hf", "Hf", "Hf", "Hf", "Hf", "Hf"], "cartesian_positions_angstrom": [[0.005, 1.796, -15.238], [-1.548, 4.485, -15.238], [1.558, 4.485, -15.238], [-3.102, 3.587, -12.648], [-1.549, 0.897, -12.648], [0.004, 3.587, -12.648], [1.554, 2.69, -10.244], [0.001, -0.0, -10.244], [-1.552, 2.69, -10.244], [-1.553, 0.896, -9.662], [0.0, 3.586, -9.662], [1.553, 0.896, -9.662], [-1.553, 0.897, -7.74], [-0.0, 3.586, -7.74], [1.553, 0.897, -7.74], [1.553, 2.69, -7.178], [4.659, 2.689, -7.178], [-1.553, 2.69, -7.178], [-1.552, 2.69, -5.26], [0.0, 0.0, -5.26], [1.554, 2.689, -5.26], [1.553, 0.896, -4.69], [-1.553, 0.896, -4.69], [0.001, 3.586, -4.69], [1.553, 0.897, -2.781], [-1.553, 0.897, -2.781], [0.0, 3.586, -2.781], [-1.553, 2.69, -2.193], [0.0, 0.0, -2.193], [1.553, 2.69, -2.193], [-1.553, 2.69, -0.294], [0.0, 0.0, -0.294], [1.553, 2.69, -0.294], [1.553, 0.897, 0.294], [-1.553, 0.897, 0.294], [0.0, 3.586, 0.294], [1.553, 0.897, 2.193], [-1.553, 0.897, 2.193], [0.0, 3.586, 2.193], [-1.553, 2.69, 2.781], [0.0, 0.0, 2.781], [1.553, 2.69, 2.781], [-1.552, 2.69, 4.658], [0.001, 0.0, 4.658], [1.554, 2.69, 4.658], [1.553, 0.897, 5.295], [-1.552, 0.896, 5.295], [0.0, 3.586, 5.295], [-0.001, 3.587, 7.157], [1.552, 0.898, 7.157], [-1.553, 0.897, 7.157], [-1.553, 2.689, 7.808], [1.553, 2.691, 7.808], [-0.0, 0.0, 7.809], [-1.552, 2.7, 9.655], [-4.652, 2.688, 9.657], [1.548, 2.688, 9.657], [-1.553, 0.899, 10.364], [1.554, 0.897, 10.368], [-0.0, 3.586, 10.369], [-0.032, 1.773, 12.103], [1.58, 4.464, 12.106], [3.103, 1.827, 12.108], [-1.556, 0.897, 13.382], [-0.022, 0.019, 14.714], [1.573, 2.707, 14.716], [-1.552, 2.668, 14.716], [3.11, 1.792, 17.275], [0.007, 1.799, 17.278], [-3.106, 1.799, 17.274], [1.558, 2.691, 19.856], [-1.549, 2.692, 19.857], [0.005, 0.001, 19.856], [3.113, 1.793, 22.42], [0.007, 1.793, 22.419], [-3.099, 1.793, 22.42]]}, "structure_relaxed_in_r2scan": {"lattice_angstrom": [[4.659, 2.69, 0.0], [-4.659, 2.69, 0.0], [-1.552, 0.885, 40.286]], "species": ["Hf", "Hf", "Hf", "Hf", "Hf", "Hf", "Al", "Al", "Al", "N", "N", "N", "Al", "Al", "Al", "N", "N", "N", "Al", "Al", "Al", "N", "N", "N", "Al", "Al", "Al", "N", "N", "N", "Al", "Al", "Al", "N", "N", "N", "Al", "Al", "Al", "N", "N", "N", "Al", "Al", "Al", "N", "N", "N", "Al", "Al", "Al", "N", "N", "N", "Al", "Al", "Al", "N", "N", "N", "Hf", "Hf", "Hf", "N", "Hf", "Hf", "Hf", "Hf", "Hf", "Hf", "Hf", "Hf", "Hf", "Hf", "Hf", "Hf"], "cartesian_positions_angstrom": [[0.0, 1.798, -15.276], [-1.554, 4.488, -15.276], [1.554, 4.488, -15.275], [-3.106, 3.588, -12.774], [-1.553, 0.898, -12.774], [0.0, 3.588, -12.775], [1.553, 2.689, -10.303], [-0.0, -0.001, -10.303], [-1.553, 2.689, -10.303], [-1.553, 0.896, -9.668], [0.0, 3.586, -9.668], [1.553, 0.896, -9.668], [-1.553, 0.896, -7.778], [0.0, 3.586, -7.778], [1.553, 0.896, -7.778], [1.553, 2.69, -7.168], [4.659, 2.69, -7.168], [-1.553, 2.69, -7.168], [-1.553, 2.69, -5.279], [0.0, -0.0, -5.279], [1.553, 2.69, -5.279], [1.553, 0.897, -4.67], [-1.553, 0.897, -4.67], [0.0, 3.586, -4.67], [1.553, 0.897, -2.781], [-1.553, 0.897, -2.781], [0.0, 3.586, -2.781], [-1.553, 2.69, -2.193], [0.0, 0.0, -2.193], [1.553, 2.69, -2.193], [-1.553, 2.69, -0.294], [0.0, 0.0, -0.294], [1.553, 2.69, -0.294], [1.553, 0.897, 0.294], [-1.553, 0.897, 0.294], [0.0, 3.586, 0.294], [1.553, 0.897, 2.193], [-1.553, 0.897, 2.193], [0.0, 3.586, 2.193], [-1.553, 2.69, 2.781], [0.0, 0.0, 2.781], [1.553, 2.69, 2.781], [-1.553, 2.69, 4.671], [0.0, 0.0, 4.671], [1.553, 2.69, 4.671], [1.553, 0.897, 5.28], [-1.553, 0.897, 5.28], [0.0, 3.587, 5.28], [0.0, 3.587, 7.17], [1.553, 0.897, 7.17], [-1.553, 0.897, 7.168], [-1.553, 2.69, 7.775], [1.554, 2.691, 7.775], [-0.0, 0.001, 7.775], [-1.553, 2.695, 9.658], [-4.655, 2.689, 9.659], [1.549, 2.689, 9.659], [-1.553, 0.898, 10.297], [1.554, 0.898, 10.29], [-0.0, 3.588, 10.29], [-0.029, 1.78, 12.04], [1.582, 4.47, 12.04], [3.106, 1.827, 12.038], [-1.553, 0.897, 13.352], [-0.016, 0.005, 14.69], [1.57, 2.695, 14.69], [-1.552, 2.664, 14.697], [3.107, 1.788, 17.217], [0.012, 1.8, 17.22], [-3.115, 1.8, 17.22], [1.555, 2.68, 19.845], [-1.552, 2.683, 19.843], [0.001, -0.009, 19.844], [3.108, 1.789, 22.376], [0.002, 1.792, 22.373], [-3.104, 1.792, 22.373]]}}, {"contact_face": "(10-10)", "contact_strains_percent": [6.7, -2.9], "area_angstrom2": 33.4, "formula": "Al36Hf20N36", "electron_barrier_eV": -0.07, "hole_barrier_eV": 5.68, "interface_energy_J_per_m2": 0.78, "rough_electron_barrier_at_the_opposite_face_eV": 3.35, "k_mesh": [6, 6, 1], "largest_force_eV_per_angstrom": 0.048, "relaxation_settled": true, "thickest_mixed_layer_angstrom": 0.0, "contact_atoms": 20, "contact_atoms_over_3.6_angstrom_from_the_semiconductors": 12, "structure_from_the_learned_potential": {"lattice_angstrom": [[6.212, 0.0, 0.0], [3.106, 5.38, 0.0], [-0.006, -1.815, 35.022]], "species": ["Hf", "Hf", "Hf", "Hf", "Hf", "Hf", "Al", "Al", "Al", "Al", "N", "N", "N", "N", "Al", "Al", "Al", "Al", "N", "N", "N", "N", "Al", "Al", "Al", "Al", "N", "N", "N", "N", "Al", "Al", "Al", "Al", "N", "N", "N", "N", "Al", "Al", "Al", "Al", "N", "N", "N", "N", "Al", "Al", "Al", "Al", "N", "N", "N", "N", "Al", "Al", "Al", "Al", "N", "N", "N", "N", "Al", "Al", "Al", "Al", "N", "N", "N", "N", "Al", "Al", "Al", "Al", "N", "N", "N", "N", "Hf", "Hf", "Hf", "Hf", "Hf", "Hf", "Hf", "Hf", "Hf", "Hf", "Hf", "Hf", "Hf", "Hf"], "cartesian_positions_angstrom": [[4.667, 4.488, -15.244], [6.22, 1.798, -15.244], [3.11, 3.587, -12.649], [4.663, 0.897, -12.649], [6.217, 3.587, -12.65], [1.558, 0.897, -12.65], [4.66, 2.69, -10.245], [9.319, 5.38, -10.244], [1.553, 2.689, -10.245], [3.106, -0.0, -10.245], [6.212, 3.586, -9.662], [1.554, 0.896, -9.662], [4.658, 0.896, -9.664], [3.106, 3.585, -9.664], [1.553, 0.897, -7.739], [6.212, 3.587, -7.739], [4.659, 0.896, -7.74], [3.105, 3.587, -7.74], [6.212, 5.38, -7.179], [7.765, 2.689, -7.178], [4.659, 2.69, -7.18], [0.0, -0.0, -7.179], [0.0, -0.0, -5.261], [7.765, 2.69, -5.26], [6.212, 5.379, -5.261], [4.659, 2.69, -5.262], [4.658, 0.896, -4.69], [6.211, 3.586, -4.69], [1.552, 0.896, -4.69], [3.106, 3.585, -4.69], [4.659, 0.897, -2.781], [6.212, 3.586, -2.781], [1.553, 0.897, -2.781], [3.106, 3.586, -2.781], [0.0, 0.0, -2.193], [7.765, 2.69, -2.193], [6.212, 5.38, -2.193], [4.659, 2.69, -2.193], [0.0, 0.0, -0.294], [7.765, 2.69, -0.294], [6.212, 5.38, -0.294], [4.659, 2.69, -0.294], [4.659, 0.897, 0.294], [6.212, 3.586, 0.294], [1.553, 0.897, 0.294], [3.106, 3.586, 0.294], [4.659, 0.897, 2.193], [6.212, 3.586, 2.193], [1.553, 0.897, 2.193], [3.106, 3.586, 2.193], [0.0, 0.0, 2.781], [7.765, 2.69, 2.781], [6.212, 5.38, 2.781], [4.659, 2.69, 2.781], [0.001, 0.0, 4.658], [7.766, 2.69, 4.658], [6.213, 5.38, 4.658], [4.66, 2.69, 4.658], [4.659, 0.896, 5.296], [6.212, 3.586, 5.296], [1.553, 0.897, 5.296], [3.106, 3.586, 5.297], [6.211, 3.586, 7.155], [1.552, 0.897, 7.155], [3.106, 3.587, 7.155], [4.658, 0.897, 7.155], [6.212, 5.379, 7.809], [7.765, 2.69, 7.809], [4.658, 2.69, 7.809], [-0.0, -0.0, 7.809], [6.213, 5.381, 9.656], [7.766, 2.692, 9.656], [4.66, 2.692, 9.656], [0.001, 0.002, 9.656], [3.106, 3.588, 10.366], [4.66, 0.898, 10.366], [6.212, 3.587, 10.366], [1.553, 0.897, 10.366], [7.763, 4.476, 12.111], [3.104, 1.787, 12.111], [6.21, 1.786, 12.112], [4.657, 4.476, 12.111], [1.554, 2.679, 14.6], [3.107, -0.011, 14.6], [4.66, 2.679, 14.601], [0.001, -0.011, 14.601], [3.109, 1.781, 17.213], [7.768, 4.471, 17.213], [4.663, 4.471, 17.214], [6.216, 1.782, 17.214], [1.555, 2.672, 19.781], [3.108, -0.018, 19.781]]}, "structure_relaxed_in_r2scan": {"lattice_angstrom": [[6.212, 0.0, 0.0], [3.106, 5.38, 0.0], [0.002, -1.795, 35.051]], "species": ["Hf", "Hf", "Hf", "Hf", "Hf", "Hf", "Al", "Al", "Al", "Al", "N", "N", "N", "N", "Al", "Al", "Al", "Al", "N", "N", "N", "N", "Al", "Al", "Al", "Al", "N", "N", "N", "N", "Al", "Al", "Al", "Al", "N", "N", "N", "N", "Al", "Al", "Al", "Al", "N", "N", "N", "N", "Al", "Al", "Al", "Al", "N", "N", "N", "N", "Al", "Al", "Al", "Al", "N", "N", "N", "N", "Al", "Al", "Al", "Al", "N", "N", "N", "N", "Al", "Al", "Al", "Al", "N", "N", "N", "N", "Hf", "Hf", "Hf", "Hf", "Hf", "Hf", "Hf", "Hf", "Hf", "Hf", "Hf", "Hf", "Hf", "Hf"], "cartesian_positions_angstrom": [[4.661, 4.484, -15.274], [6.214, 1.794, -15.274], [3.108, 3.588, -12.785], [4.661, 0.898, -12.785], [6.214, 3.588, -12.786], [1.555, 0.898, -12.786], [4.659, 2.69, -10.306], [9.318, 5.38, -10.306], [1.553, 2.69, -10.306], [3.106, -0.0, -10.306], [6.212, 3.586, -9.67], [1.553, 0.897, -9.67], [4.659, 0.897, -9.67], [3.106, 3.586, -9.67], [1.553, 0.897, -7.78], [6.212, 3.586, -7.78], [4.659, 0.897, -7.78], [3.106, 3.586, -7.78], [6.212, 5.38, -7.169], [7.765, 2.69, -7.169], [4.659, 2.69, -7.169], [0.0, 0.0, -7.169], [0.0, 0.0, -5.28], [7.765, 2.69, -5.28], [6.212, 5.38, -5.28], [4.659, 2.69, -5.28], [4.659, 0.897, -4.669], [6.212, 3.586, -4.669], [1.553, 0.897, -4.669], [3.106, 3.586, -4.669], [4.659, 0.897, -2.781], [6.212, 3.586, -2.781], [1.553, 0.897, -2.781], [3.106, 3.586, -2.781], [0.0, 0.0, -2.193], [7.765, 2.69, -2.193], [6.212, 5.38, -2.193], [4.659, 2.69, -2.193], [0.0, 0.0, -0.294], [7.765, 2.69, -0.294], [6.212, 5.38, -0.294], [4.659, 2.69, -0.294], [4.659, 0.897, 0.294], [6.212, 3.586, 0.294], [1.553, 0.897, 0.294], [3.106, 3.586, 0.294], [4.659, 0.897, 2.193], [6.212, 3.586, 2.193], [1.553, 0.897, 2.193], [3.106, 3.586, 2.193], [0.0, 0.0, 2.781], [7.765, 2.69, 2.781], [6.212, 5.38, 2.781], [4.659, 2.69, 2.781], [-0.0, -0.0, 4.67], [7.764, 2.689, 4.67], [6.212, 5.379, 4.67], [4.659, 2.689, 4.67], [4.659, 0.896, 5.28], [6.212, 3.586, 5.28], [1.553, 0.896, 5.28], [3.106, 3.586, 5.28], [6.211, 3.586, 7.168], [1.552, 0.896, 7.168], [3.106, 3.586, 7.168], [4.658, 0.896, 7.168], [6.211, 5.379, 7.775], [7.764, 2.689, 7.775], [4.658, 2.689, 7.775], [-0.0, -0.001, 7.775], [6.211, 5.379, 9.657], [7.764, 2.689, 9.657], [4.658, 2.689, 9.657], [-0.0, -0.001, 9.657], [3.106, 3.585, 10.297], [4.658, 0.896, 10.297], [6.212, 3.586, 10.297], [1.553, 0.896, 10.297], [7.761, 4.48, 12.046], [3.102, 1.79, 12.046], [6.208, 1.79, 12.046], [4.655, 4.48, 12.046], [1.568, 2.697, 14.573], [3.121, 0.007, 14.573], [4.674, 2.696, 14.573], [0.015, 0.007, 14.573], [3.118, 1.798, 17.118], [7.777, 4.488, 17.118], [4.672, 4.488, 17.118], [6.224, 1.798, 17.118], [1.557, 2.689, 19.778], [3.11, -0.0, 19.778]]}}], "notes_on_the_results": {"notes": ["in cell 1 one or more of the contact's atoms have at least four N neighbours, as in their nitride, which the mixed layer's thickness can miss; the barrier is that of this reacted interface", "at electron barriers under 0.06 eV the Fermi level is inside r²SCAN's own conduction band, whose electrons may hold the barrier up", "the search could add or remove atoms at the chemical potentials given, as if from a reservoir, and the interface energy includes what that gained; had the two crystals been their only source, with pure elements left over, the same cells would give 0.69 J/m², or less if those elements reacted in turn"]}, "run_times": ["structure search with the learned potential PET-MAD, 3 runs (76 to 168 atoms): 290 to 535 s each on 16 vCPUs (AMD EPYC, Intel Xeon).", "r²SCAN relaxation in our DFT code, 2 runs (76 to 92 atoms): 234 to 315 s each on 16 vCPUs (Intel Xeon).", "r²SCAN single point in our DFT code (76 atoms): 387 s on 16 vCPUs (AMD EPYC).", "r²SCAN single point in our DFT code (92 atoms): 116 s on 16 vCPUs (AMD EPYC)."]}